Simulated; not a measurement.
{"formula": "Tb3Cu3Sb4", "space_group": "I-43d", "property": "point defect", "of": {"defect": "V on Cu's site"}, "method": {"name": "HSE06 supercell at one k-point, with the atoms held where r²SCAN left them after a search in PBEsol, and corrected for its size", "program": "VASP 6.6.1, with our DFT code for the band gap and the permittivities, and pydefect 0.10.1 for the correction", "known_error": "Twelve levels of V to Ni in five semiconductors, none an oxide or halide, lay 0.2 eV too near the valence band on average and up to 0.75."}, "notes": ["Charges from +4 to −2 were calculated, in a supercell of 60 atoms whose images lie 9.6 Å apart. There, at one mean-value k-point, away from Γ, VASP relaxed 38 defect structures with PBEsol, and then, with r²SCAN, the best at each charge that the defect held. A relaxation stops, often at its first step in the second functional, once it is predicted to gain under 4 meV more in the first or 8 meV in the second, and that gain is counted. One that runs out of steps may have up to 50 meV left. The size correction (after Kumagai and Oba) uses a static permittivity of 27, from our DFT code's perturbation theory with r²SCAN. That functional gives this crystal a direct gap of only 0.46 eV, so the permittivity is a rough one, from a coarse k-mesh that avoids the points of high symmetry.", "Where V has a partly filled d or f shell, its levels are less sure, since its structures and spins come from semilocal functionals, and a hybrid too can misplace such a shell.", "Only the nearest neighbours are listed, so longer bonds may be left out.", "The remaining notes are on the crystal's structure and ground state.", "Tb is calculated as trivalent, with its 4f electrons held in the core, so their moment and levels are left out. Its PAW file is pslibrary's, regenerated with an added f projector that was set by agreement with VASP.", "With spin–orbit coupling a gap in r²SCAN is usually too narrow, so it needn't be nearer the real one than the gap without.", "The ground state's values with spin–orbit coupling are our DFT code's without it, plus the changes that VASP finds in r²SCAN, since our DFT code can't add it with our PAW files that hold 4f electrons in the core."], "caution": "Some of these results are doubtful; see the notes after them.", "structure": {"cell": {"a": 9.564}, "sites": [["Tb", "12a", 0.375, 0, 0.25], ["Cu", "12b", 0.875, 0, 0.25], ["Sb", "16c", 0.0787, 0.0787, 0.0787]], "relaxed_in": "r²SCAN", "starting_structure": "a calculated one from the Materials Project"}, "values": {"host_band_gap_eV": 0.58}, "ground_state": {"method": "r²SCAN", "program": "our DFT code", "energy_above_hull_meV_per_atom": 0, "magnetic_order_without_4f_moments": "none"}, "notes_on_the_results": {"notes": ["VASP then ran HSE06 on five of the defect's structures and on the perfect cell, with the atoms held. Those are the states that were stable in r²SCAN or might become so, with any other spin that lay lowest in PBEsol but that neither of the two could hold, and the hybrid hasn't tested any other charge. The valence-band top is the perfect cell's highest level, moved by r²SCAN's step from its k-point to the true top, and the gap of 0.6 eV is HSE06's by our DFT code. These values leave out spin–orbit coupling, which narrows the ground state's gap by 0.10 eV. The 4f electrons of Tb are held in the core, so any band edge, level or trapping that they would bring is left out.", "A carrier that is widely spread in r²SCAN isn't shown to be localised in the hybrid. In so small a cell its exchange with itself and the size correction then make its level too deep, so that isn't settled. In our tests such acceptors came out 0.15 to 0.35 eV deeper than measured.", "A charge of +2 isn't counted, since its last carriers are probably the band's own, which only so small a cell holds near the defect.", "As the Fermi level rises through the gap, the defect's charge seems to go from +2 to 0, then −1. (+2/0) isn't settled: at a charge of +1, a further electron may well be held like the one before it, but this method can't show by how much. Whatever that state's energy, the charges +2 and 0 cross 0.02 eV above the valence-band top and 0.56 eV below the conduction-band bottom. The charge of 0 may not be stable at all, since the state at a charge of +1 may lie lower. (0/−1) isn't settled, and came out 0.42 eV above the valence-band top and 0.16 eV below the conduction-band bottom.", "Counting from the valence-band top, the study from r²SCAN's energies, in the same gap, has (0/−1) at 0.20 eV.", "At a charge of +2, with two unpaired electrons and 69% of the atoms' spin on one V, it has 4 Sb at 2.66 to 2.71 Å and 4 Tb at 3.03 to 3.10 Å, where Cu had 4 Sb at 2.65 Å and 4 Tb at 2.93 Å. At a charge of 0, with four unpaired electrons and 76% of the atoms' spin on one V, it has 4 Sb at 2.66 to 2.74 Å and 4 Tb at 2.98 to 3.02 Å, where Cu had 4 Sb at 2.65 Å and 4 Tb at 2.93 Å. At a charge of −1, with five unpaired electrons and 70% of the atoms' spin on one V, it has 4 Sb at 2.74 Å and 4 Tb at 2.96 Å, where Cu had 4 Sb at 2.65 Å and 4 Tb at 2.93 Å.", "In HSE06 some of the charge is in a band at a charge of +4 and +3, so those are left out.", "At a charge of +2 a carrier has a wide orbital, which in so small a cell gains up to 0.10 eV too much by exchange with itself, so it may be bound that much less.", "The remaining notes are on the crystal's structure and ground state.", "The ground state's band edges weren't searched for again with spin–orbit coupling, so its gap with that may be too wide.", "Without spin–orbit coupling, a narrow gap in r²SCAN of a compound of Sb, Te, Hg or Tl can be too wide as well as too narrow."]}, "run_times": {"this_property": ["Our DFT code, r²SCAN single point (20 atoms, 3×3×3 k-mesh): 27 s on 4 vCPUs (Intel Xeon).", "Our DFT code, HSE06 single point with band energies (20 atoms, 32 k-points, bands at 1 k-point): 5.8 min on 16 vCPUs (Intel Xeon).", "Our DFT code, r²SCAN single point with band energies (20 atoms, 4×4×4 k-mesh, bands at 4 k-points): 62 s on 4 vCPUs (Intel Xeon).", "Our DFT code, r²SCAN DFPT permittivity and Born charges with their ground state (20 atoms, 3×3×3 k-mesh): 4.4 min on 16 vCPUs (AMD EPYC).", "Our DFT code, r²SCAN DFPT Γ-point phonons with their ground state (20 atoms, 3×3×3 k-mesh): 13 min on 16 vCPUs (AMD EPYC).", "pydefect, finite-size charge corrections, 42 runs: 2 to 3 s each on 4 vCPUs, summing to 86 s.", "Its runs, timed or not, include those on the perfect crystal, and the semilocal search for the defect's structures."]}}